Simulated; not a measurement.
{"formula": "FeGeOS", "space_group": "Pca2_1", "property": "phonon spectrum", "method": {"name": "harmonic phonons by finite displacements in r²SCAN", "program": "The DFT code for the forces and phonopy 4.13 for the dynamical matrices, with our own scripts for the force constants, their interpolation and the sums", "known_error": "In our tests of r²SCAN on magnetic insulators, mostly with a U, the highest optical frequency at Γ, without any longitudinal shift, was typically 1% from the measured one and at worst 35% (17 crystals), and the entropy, which lacks the spins' part, up to 22% too low (4). Those tests had phonopy's usual interpolation, and not this one, which hasn't been tested against measurement. It's least sure for the softest sound waves, which it can make too stiff or too soft, and so for the displacements, above all in layers, chains or molecules."}, "notes": ["The force constants are from frozen waves at 8 distinct wavevectors, on a superlattice that is at least 10 Å across.", "Its magnetic state has less symmetry than its space group, as has any distortion that comes with it, which can split modes, and where it makes two kinds of one named point, the softer is listed.", "The LO–TO splitting is from Born charges and ε∞ found by perturbation theory with PBEsol+U, on the crystal as relaxed in PBEsol+U, with a U of 3.5 eV on Fe, so the longitudinal modes and the highest frequency are less sure than the rest.", "The optical frequencies at Γ are without the shift of the longitudinal modes.", "The sums over the modes are given whether or not the crystal survives to each temperature, and leave out anharmonicity, thermal expansion and the spins' part.", "An instability between the calculated wavevectors could be missed, as could a weak one to a uniform strain.", "The Debye temperature is that of a Debye spectrum with the same mean frequency, and can lie far from the usual one, which rests on the sound waves.", "Wavevectors q are in the reciprocal axes of the conventional cell.", "The remaining notes are on the crystal's structure and ground state.", "r²SCAN can choose the wrong magnetic order, or give one to a crystal that really has none."], "caution": "The crystal's structure or ground state is in some doubt; see the notes after the results.", "structure": {"cell": {"a": 7.645, "b": 6.8, "c": 5.331}, "sites": [["Fe", "4a", 0.0912, 0.1419, 0], ["Ge", "4a", 0.1106, 0.6209, 0.1099], ["O", "4a", 0.032, 0.4106, 0.9079], ["S", "4a", 0.097, 0.1292, 0.4456]], "relaxed_in": "r²SCAN", "starting_structure": "a calculated one from the Open Quantum Materials Database"}, "values": {"has_imaginary_modes": false, "highest_frequency_cm-1": 658, "optical_frequencies_at_gamma_cm-1": [39, 59, 75, 77, 83, 90, 96, 97, 99, 114, 117, 118, 125, 153, 162, 163, 172, 180, 183, 208, 229, 230, 232, 236, 238, 249, 250, 252, 258, 265, 266, 283, 297, 301, 303, 320, 329, 405, 413, 433, 435, 505, 512, 551, 593], "highest_longitudinal_frequency_at_gamma_cm-1": 655, "frequencies_at_zone_boundary_cm-1": {"q = (1/2, 0, 0)": [28, 28, 45, 45, 68, 68, 76, 76, 87, 87, 96, 96, 112, 112, 125, 125, 162, 162, 170, 170, 173, 173, 221, 221, 232, 232, 242, 242, 248, 248, 249, 249, 270, 270, 291, 291, 312, 312, 332, 332, 409, 409, 441, 441, 506, 506, 577, 577], "q = (0, 1/2, 0)": [29, 46, 52, 55, 62, 66, 71, 93, 97, 100, 110, 122, 124, 127, 133, 133, 139, 148, 166, 171, 174, 187, 218, 220, 221, 229, 230, 241, 251, 253, 257, 271, 276, 277, 278, 292, 298, 304, 322, 323, 408, 411, 435, 470, 506, 509, 559, 658], "q = (0, 1/2, 1/2)": [47, 50, 54, 60, 69, 74, 80, 81, 89, 89, 91, 92, 117, 118, 131, 134, 146, 149, 180, 183, 205, 206, 212, 217, 227, 229, 232, 233, 257, 259, 262, 262, 264, 266, 279, 288, 313, 316, 320, 324, 423, 425, 426, 431, 549, 550, 552, 554], "q = (1/2, 1/2, 0)": [51, 51, 56, 56, 60, 60, 81, 81, 95, 95, 119, 119, 130, 130, 140, 140, 143, 143, 153, 153, 183, 183, 217, 217, 224, 224, 236, 236, 252, 252, 257, 257, 282, 282, 286, 286, 309, 309, 319, 319, 409, 409, 454, 454, 506, 506, 595, 595], "q = (1/2, 1/2, 1/2)": [57, 57, 60, 60, 73, 73, 76, 76, 86, 86, 89, 89, 126, 126, 127, 127, 161, 161, 166, 166, 208, 208, 208, 208, 230, 230, 235, 235, 258, 258, 260, 260, 269, 269, 275, 275, 317, 317, 322, 322, 425, 425, 430, 430, 549, 549, 553, 553], "q = (0, 0, 1/2)": [57, 58, 60, 60, 61, 66, 71, 76, 82, 82, 83, 84, 112, 112, 114, 117, 148, 150, 183, 188, 202, 206, 215, 218, 224, 227, 229, 234, 257, 257, 258, 258, 279, 281, 289, 293, 311, 312, 321, 326, 419, 421, 436, 442, 534, 538, 550, 552], "q = (1/2, 0, 1/2)": [60, 60, 63, 63, 71, 71, 73, 73, 84, 84, 87, 87, 105, 105, 107, 107, 166, 166, 170, 170, 212, 212, 215, 215, 226, 226, 229, 229, 258, 258, 260, 260, 277, 277, 280, 280, 319, 319, 324, 324, 428, 428, 431, 431, 542, 542, 545, 545]}, "dispersion_cm-1": {"(ζ, 0, 0)": {"ζ = 0": [0, 0, 0, 40, 59, 75, 77, 83, 90, 96, 97, 99, 114, 117, 118, 125, 153, 163, 163, 172, 180, 183, 215, 229, 230, 233, 236, 238, 250, 252, 253, 258, 265, 268, 283, 297, 301, 320, 329, 340, 405, 413, 435, 443, 505, 512, 562, 593], "ζ = 1/4*": [15, 22, 37, 41, 56, 71, 80, 83, 84, 93, 97, 99, 110, 117, 122, 124, 156, 164, 164, 169, 178, 180, 217, 227, 233, 233, 237, 238, 248, 251, 251, 256, 268, 269, 285, 295, 304, 318, 330, 337, 407, 412, 437, 442, 505, 509, 566, 588], "ζ = 1/2": [28, 28, 45, 45, 68, 68, 76, 76, 87, 87, 96, 96, 112, 112, 125, 125, 162, 162, 170, 170, 173, 173, 221, 221, 232, 232, 242, 242, 248, 248, 249, 249, 270, 270, 291, 291, 312, 312, 332, 332, 409, 409, 441, 441, 506, 506, 577, 577]}, "(0, ζ, 0)": {"ζ = 0": [0, 0, 0, 39, 59, 75, 77, 83, 90, 96, 97, 99, 114, 117, 118, 125, 153, 162, 163, 174, 180, 183, 208, 230, 231, 233, 238, 249, 250, 250, 258, 264, 266, 274, 290, 297, 301, 303, 320, 333, 405, 413, 433, 457, 505, 512, 551, 655], "ζ = 1/4*": [17, 31, 50, 55, 58, 71, 73, 79, 93, 96, 102, 109, 120, 123, 124, 133, 146, 155, 167, 171, 176, 186, 214, 224, 225, 228, 238, 244, 251, 254, 259, 263, 270, 274, 285, 294, 300, 303, 321, 329, 407, 412, 434, 464, 507, 509, 555, 656], "ζ = 1/2": [29, 46, 52, 55, 62, 66, 71, 93, 97, 100, 110, 122, 124, 127, 133, 133, 139, 148, 166, 171, 174, 187, 218, 220, 221, 229, 230, 241, 251, 253, 257, 271, 276, 277, 278, 292, 298, 304, 322, 323, 408, 411, 435, 470, 506, 509, 559, 658]}, "(0, 0, ζ)": {"ζ = 0": [0, 0, 0, 39, 59, 75, 77, 83, 90, 97, 97, 99, 114, 118, 118, 125, 155, 162, 163, 172, 180, 194, 208, 229, 230, 236, 238, 248, 250, 252, 258, 262, 265, 266, 283, 297, 301, 303, 321, 329, 405, 433, 435, 480, 505, 526, 551, 593], "ζ = 1/4*": [32, 35, 54, 57, 64, 72, 75, 77, 84, 90, 92, 96, 107, 111, 113, 121, 149, 160, 168, 182, 194, 204, 211, 221, 228, 231, 235, 245, 254, 256, 258, 258, 268, 275, 281, 296, 307, 310, 318, 330, 410, 431, 432, 462, 513, 538, 553, 573], "ζ = 1/2": [57, 58, 60, 60, 61, 66, 71, 76, 82, 82, 83, 84, 112, 112, 114, 117, 148, 150, 183, 188, 202, 206, 215, 218, 224, 227, 229, 234, 257, 257, 258, 258, 279, 281, 289, 293, 311, 312, 321, 326, 419, 421, 436, 442, 534, 538, 550, 552]}}, "density_of_states": {"bin_width_cm-1": 40, "percent_of_modes": [2, 14, 13, 8, 8, 12, 15, 8, 3, 0, 6, 2, 2, 4, 2, 0, 0]}, "mean_frequency_cm-1": 230, "mean_frequency_by_element_cm-1": {"Fe": 159, "Ge": 162, "O": 368, "S": 233}, "debye_temperature_of_the_mean_frequency_K": 442, "widest_gap_cm-1": 65, "branch_groups": [{"branches": 40, "range_cm-1": [0, 340], "kinetic_energy_percent": {"S": 30, "Fe": 29, "Ge": 29, "O": 12}}, {"branches": 4, "range_cm-1": [405, 480], "kinetic_energy_percent": {"O": 86}}, {"branches": 4, "range_cm-1": [505, 658], "kinetic_energy_percent": {"O": 90}}], "zero_point_energy_meV_per_atom": 42.9, "vibrational_free_energy_meV_per_atom": {"50 K": 42, "100 K": 39, "200 K": 22, "298 K": -4, "600 K": -124, "1000 K": -341}, "vibrational_entropy_J_per_K_mol_atoms": {"50 K": 3.6, "100 K": 10.0, "200 K": 21.2, "298 K": 29.5, "600 K": 45.7, "1000 K": 58.2}, "isochoric_heat_capacity_J_per_K_mol_atoms": {"50 K": 6.1, "100 K": 12.6, "200 K": 19.4, "298 K": 22.0, "600 K": 24.1, "1000 K": 24.6}, "isochoric_specific_heat_at_298_K_J_per_g_K": 0.498, "mean_on_site_force_constant_N_per_m": {"Fe": 114, "Ge": 159, "O": 152, "S": 117}, "rms_displacement_along_one_axis_at_298_K_Å": {"Fe": 0.129, "Ge": 0.118, "O": 0.126, "S": 0.119}, "rms_displacement_along_one_axis_at_0_K_Å": {"Fe": 0.053, "Ge": 0.047, "O": 0.065, "S": 0.055}, "rms_displacement_by_axis_at_298_K_Å": {"Fe": {"a": 0.132, "b": 0.108, "c": 0.145}, "Ge": {"a": 0.113, "b": 0.12, "c": 0.12}, "O": {"a": 0.156, "b": 0.107, "c": 0.107}, "S": {"a": 0.123, "b": 0.112, "c": 0.122}}}, "ground_state": {"method": "r²SCAN", "program": "dft", "energy_above_hull_meV_per_atom": 203, "magnetic_order": "antiferromagnetic"}, "notes_on_the_results": {"notes": ["For the interpolation, each force constant, apart from the dipoles' part, which is summed by Ewald's method, is shared among its pair's periodic images, with weights that fall as the seventh power of their distance, and the shares are then adjusted to meet Born and Huang's conditions of rotational invariance and zero stress. That leaves the modes at the superlattice's own wavevectors as they were calculated.", "The zone's boundary is listed only where a wave doubles the cell. The softest mode there has 52% of its kinetic energy on Ge, 26% on Fe and 13% on S, and moves the atoms mostly along b.", "The forces are those of its calculated antiferromagnetic order at 0 K.", "The dispersion's lines are in the reciprocal axes of the conventional cell, and run from Γ up to the wave that doubles the primitive cell. A point with * is interpolated, which is least sure for the lowest branches, and can make a real mode imaginary, or an imaginary one real. At ζ = 0 the longitudinal modes have their shift for that direction. The moments make some equivalent directions unlike. Each line is only one of those, and its indices don't say which.", "The remaining notes are on the crystal's structure and ground state.", "Another structure of this formula, one from OQMD in space group P2_12_12_1, lies 35 meV per atom below the crystal.", "In its magnetic order, a distortion shifts atoms by up to 0.01 Å, which is averaged out in the structure that is given.", "Without a U, the gap in r²SCAN of a compound with moments on an open d shell can be several times too narrow."]}, "run_times": {"this_property": ["r²SCAN single point, 217 runs (spin-polarised): from 87 s (32 atoms, 96 k-points) to 8.8 min (64 atoms, 48 k-points) on 16 vCPUs, summing to 17 h.", "PBEsol+U single point, 2 runs (32 atoms, 18 k-points, spin-polarised): 31 to 43 s each on 4 vCPUs (Intel Xeon).", "PBEsol+U single point (32 atoms, 72 k-points, spin-polarised): 85 s on 16 vCPUs (Intel Xeon).", "PBEsol+U search for the lowest filling of the orbitals (32 atoms, 8 k-points, spin-polarised, light settings): 87 s on 16 vCPUs (Intel Xeon).", "PBEsol+U relaxation (32 atoms, 18 k-points, spin-polarised, 8 steps): 98 s on 16 vCPUs (Intel Xeon).", "PBEsol+U single point with band energies, 3 runs (32 atoms, 72 k-points, spin-polarised): from 64 s (bands at 20 k-points) to 2.2 min (bands at 55 k-points) on 16 vCPUs (Intel Xeon), summing to 5.2 min.", "PBEsol+U DFPT permittivity and Born charges with their ground state, 2 runs (32 atoms, spin-polarised): 14 min (48 k-points, 128-point k-mesh for the field's response in a reduced basis) and 3.3 h (160 k-points) on 32 vCPUs (Intel Xeon).", "phonopy, phonon spectrum and thermal properties from given force constants (16 atoms): 4 s on 4 vCPUs (AMD EPYC).", "phonopy, phonon spectrum and thermal properties from given force constants (16 atoms): 29 s on 1 vCPU (Intel Xeon).", "phonopy, phonon density of states from given force constants (16 atoms): 8 s on 1 vCPU (Intel Xeon).", "phonopy, phonon dispersion from given force constants (16 atoms): 1 s on 1 vCPU (Intel Xeon).", "Together these used 387 vCPU-hours."]}}